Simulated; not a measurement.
{"formula": "LiI", "space_group": "Fm-3m", "property": "the electronic and static permittivities, Born charges and optical vibrations at Γ", "method": {"name": "the dielectric response, starting from the crystal as relaxed in RPBE", "program": "our DFT code", "run_in": "RPBE", "as_run": ["Our DFT code calculated the response to a field and the vibrations at Γ by perturbation theory in RPBE, for the relaxed crystal."], "by_quantity": ["birefringence: RPBE, of the electrons alone, at long wavelengths; in size", "refractive index: RPBE, of the electrons alone, at long wavelengths"], "in_general": "Perturbation theory gives the electronic permittivity and, except in most magnets, the Born charges. Where it can't take the ground state's functional, another stands in. Harmonic vibrations give the ions' part. Against measurements, r²SCAN's electronic permittivity was typically 5% off (HSE06's 2%), at worst 31% high or 66% low, and the top frequency 3%. Across 120 crystals, r²SCAN's static permittivity was typically 4% off below 20, and 21% above. Our DFT code gives the electrons' response and force constants. A repeat uses VASP. Our own scripts take slopes where runs give only forces or Berry phases, impose symmetry and sum rules, find the modes, and apply Gonze and Lee's formulas."}, "notes": ["Our DFT code calculated the response to a field and the vibrations at Γ by perturbation theory in RPBE, for the relaxed crystal."], "caution": "Some of these results are doubtful; see the notes after them.", "values": {"electronic_permittivity": 3.9, "static_permittivity": null, "refractive_index": 1.975, "birefringence": 0, "lowest_optical_vibration_at_Γ_in_cm⁻¹": 79, "highest_vibration_at_Γ_without_the_longitudinal_shift_in_cm⁻¹": 79, "highest_vibration_at_Γ_with_the_longitudinal_shift_in_cm⁻¹": 256}, "structure": {"cell": {"a": 6.143}, "sites": [["Li", "4a", 0, 0, 0], ["I", "4b", 0.5, 0.5, 0.5]], "relaxed_in": "RPBE", "starting_structure": "a measured one from the Crystallography Open Database"}, "notes_on_the_results": {"notes": ["Electronic permittivity ε∞, with the ions held: 3.90. Well below the gap and above the vibrations, the mean gives a refractive index of 1.975.", "Born charges in e, as means over directions: Li +1.34, I −1.34.", "The static permittivity is too unsure to count as a result. It rests on a polar vibration so soft, at 79 cm⁻¹, that a small error in the forces would change it by more than a fifth. As calculated, the static permittivity would be 40.8.", "Optical vibrations at Γ, without the longitudinal shift, in cm⁻¹: 79* (×3). Those marked * are infrared-active. With the field that a long polar wave brings, the highest frequency in any direction is 256 cm⁻¹."], "on_the_method": {"caveats": ["The static permittivity is too unsure to count as a result. It rests on a polar vibration so soft, at 79 cm⁻¹, that a small error in the forces would change it by more than a fifth."]}}, "run_times": {"this_calculation": ["Our DFT code, RPBE DFPT Γ-point phonons, permittivity and Born charges with their ground state (2 atoms, 6×6×6 k-mesh, 6×6×6 k-mesh for the field's response in a reduced basis): 12 s on 4 vCPUs (Intel Xeon)."]}}